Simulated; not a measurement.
{"formula": "Rb5SrNbP4", "space_group": "Cc", "property": "relaxed structure and formation energy", "method": {"name": "r²SCAN+rVV10", "program": "dft"}, "notes": ["A learned potential took the relaxation's first steps, and DFT finished it. No distortion of lower symmetry was looked for, except any that an order of spins or orbitals brings, so the crystal may be unstable against one.", "The hull is built from a list of measured and predicted phases of these elements, in the same method. Most of those were relaxed by a learned potential and then loosely by DFT, which in a few left the potential's cell as it was.", "In our tests the cohesive energies of 22 transition metals missed by 0.4 eV per atom on average, and a compound carries its elements' errors in proportion.", "A label such as Rb1 counts that element's sites, in the structure's order.", "Our list of phases has no other structure of this formula, so none was compared.", "The gap in r²SCAN+rVV10 is typically 20 to 30% too narrow, by our tests."], "values": {"formation_energy_eV_per_atom": -0.728, "energy_above_hull_meV_per_atom": 0, "cohesive_energy_eV_per_atom": 3.19, "band_gap_eV": 1.15, "gap_is_direct": false, "least_direct_gap_eV": 1.24, "density_g_per_cm3": 3.3, "volume_Å3_per_atom": 33.43, "magnetic_order": "none", "dimensions_of_bonding": 3, "is_polar": true, "nearest_neighbours_Å": {"Nb–P": 2.41, "Sr–P": 3.09, "Rb–P": 3.3}, "neighbours": {"Rb1": "6 P at 3.32 to 4.02 Å, 6 Rb at 3.65 to 4.06 Å and 1 Nb at 3.71 Å", "Rb2": "4 P at 3.32 to 3.43 Å [RbP₄, with angles of 71 to 146°]", "Rb3 and Rb4": "4 P at 3.30 to 3.54 Å [RbP₄, with angles of 70 to 144°]", "Rb5": "6 P at 3.37 to 3.67 Å, 1 Nb at 3.64 Å and 3 Rb (1 at 3.68, 1 at 3.69 and 1 at 3.80 Å)", "Sr": "5 P at 3.09 to 3.39 Å [distorted SrP₅ square pyramid]", "Nb": "4 P (2 at 2.41 and 2 at 2.42 Å) [NbP₄ tetrahedron]", "P1": "1 Nb at 2.41 Å, 1 Sr at 3.26 Å and 7 Rb (6 at 3.37 to 3.56 and 1 at 4.02 Å)", "P2 and P3": "1 Nb at 2.41 to 2.42 Å, 1 Sr at 3.09 to 3.20 Å and 6 Rb at 3.30 to 3.63 Å", "P4": "1 Nb at 2.42 Å, 2 Sr at 3.22 and 3.39 Å and 5 Rb at 3.37 to 3.67 Å"}, "shortest_distances_of_other_pairs_Å": {"Sr–Nb": 3.59, "Rb–Sr": 3.96}, "lowest_mixture_of_other_formulas": [{"formula": "Rb7NbP4", "space_group": "Pmn2_1", "share_of_atoms": 0.755, "formation_energy_eV_per_atom": -0.553, "structure_is_by_analogy": true}, {"formula": "Sr5P4", "space_group": "Cmce", "share_of_atoms": 0.164, "formation_energy_eV_per_atom": -1.302, "structure_is_by_analogy": true}, {"formula": "NbP", "space_group": "I4_1md", "share_of_atoms": 0.056, "formation_energy_eV_per_atom": -1.126, "structure_is_from": "the Materials Project"}, {"formula": "Rb5P4", "space_group": "C2/m", "share_of_atoms": 0.025, "formation_energy_eV_per_atom": -0.521, "structure_is_by_analogy": true}], "energy_above_that_mixture_meV_per_atom": -21}, "structure": {"cell": {"a": 10.354, "b": 18.153, "c": 7.848, "beta": 94.24}, "sites": [["Rb", "4a", 0, 0.0286, 0], ["Rb", "4a", 0.0071, 0.3628, 0.3097], ["Rb", "4a", 0.231, 0.4284, 0.7577], ["Rb", "4a", 0.2943, 0.0678, 0.3425], ["Rb", "4a", 0.2975, 0.2659, 0.4974], ["Sr", "4a", 0.2022, 0.2352, 0.005], ["Nb", "4a", 0.0038, 0.1712, 0.6021], ["P", "4a", 0.0227, 0.1741, 0.2977], ["P", "4a", 0.1912, 0.1103, 0.736], ["P", "4a", 0.3036, 0.3888, 0.1641], ["P", "4a", 0.4971, 0.2042, 0.2093]], "relaxed_in": "r²SCAN+rVV10", "before_relaxation": {"source": "a guess, made by putting other elements into another crystal's structure, and relaxing or resizing it with learned potentials", "space_group": "Cc", "cell": {"a": 10.454, "b": 18.274, "c": 7.904, "beta": 94.13}, "sites": [["Rb", "4a", 0, 0.0302, 0], ["Rb", "4a", 0.0069, 0.3614, 0.3129], ["Rb", "4a", 0.2264, 0.4298, 0.7654], ["Rb", "4a", 0.293, 0.0684, 0.3455], ["Rb", "4a", 0.2992, 0.2662, 0.4991], ["Sr", "4a", 0.2016, 0.2348, 0.0035], ["Nb", "4a", 0.0042, 0.1708, 0.6006], ["P", "4a", 0.0235, 0.1738, 0.2977], ["P", "4a", 0.1903, 0.1109, 0.7351], ["P", "4a", 0.3058, 0.3878, 0.1645], ["P", "4a", 0.498, 0.2056, 0.2099]]}}, "notes_on_the_results": {"notes": ["Through its 5 P, Sr shares edges with 2 Nb, and corners with 2 Sr (Sr–P–Sr 144°) and 1 Nb. Through its 4 P, Nb shares edges with 2 Sr, and a corner with 1 Sr. That count leaves out Rb.", "The formation energy is relative to bcc Rb, fcc Sr (ferromagnetic in r²SCAN+rVV10, unlike the real metal; the moments lower that metal by about 8 meV per Sr atom), bcc Nb and black P (measured enthalpies usually start from red P or else from white P, which lies higher).", "The relaxed crystal is itself among the listed phases, one built by analogy with a form of Na₅SrNbP₄.", "No moments survive from a start with parallel spins.", "The band gap is indirect, from Γ to the zone-boundary point k = (0, 1, 0). The least direct gap lies at a point near k = (0, 0.6, 0). Here k is in the reciprocal axes of the conventional cell."], "on_the_method": {"known_error": "On compounds with a large volume per atom in our tests, it missed measured formation enthalpies by 0.06 eV per atom and volumes by 1.7% on average. Its competing phases and elements may have used any of our builds. Put on one zero, their energies agreed within 0.13 meV per atom in nine of ten, but about one magnetic run in fifty ended in another state."}}, "run_times": {"relaxation_and_ground_state": ["The learned potential PET-MAD, first guess at the structure, which DFT may not use (22 atoms): 8 s on 4 vCPUs (AMD EPYC).", "r²SCAN+rVV10 single point, 2 runs (22 atoms): 8 s (12 k-points, spin-polarised) and 29 s (64 k-points) on 16 vCPUs.", "r²SCAN+rVV10 relaxation (22 atoms, 12 k-points, 5 steps): 18 s on 16 vCPUs (Intel Xeon).", "r²SCAN+rVV10 single point with band energies, 2 runs (22 atoms, 12 k-points): 19 s (bands at 21 k-points) and 31 s (bands at 46 k-points) on 16 vCPUs (Intel Xeon).", "Together these used 29 vCPU-minutes."]}}